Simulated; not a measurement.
{"formula": "SmRh3C", "space_group": "Pm-3m", "property": "surface energy and work function", "of": {"face": "(1 1 1)", "terminations": ["C, with SmRh3 at 1.21 Å beneath it as cut", "SmRh3, with C at 1.21 Å beneath it as cut"]}, "method": {"name": "r²SCAN on a slab", "program": "our DFT code", "known_error": "In our r²SCAN tests, work functions were 0.2 eV too low on average and up to 0.7 (37 faces of 16 crystals), and five elements' mean surface energies within 21% of measurement; compounds' are untested."}, "notes": ["The surface stress is rough: in our test on one face of a metal, it went from 0.8 to 1.9 N/m with the mesh and the thickness.", "The cut breaks 19.8 Rh–Rh (2.96 Å), 19.8 Sm–Rh (2.96 Å) and 9.9 Rh–C (2.09 Å) bonds per nm², for the two new faces together.", "The slab's two sides differ, so its energy and stress are their means, and any pair of numbers is in the order of the terminations.", "The slab is bare and stoichiometric. A learned potential (PET-OMat) chose its cut and starting positions, from which r²SCAN relaxed it, with its middle held. A reconstruction may have been missed, and no other thickness was tried.", "The remaining notes are on the crystal's structure and ground state.", "Sm is calculated as trivalent, with its 4f electrons held in the core, so their moment and levels are left out. Its PAW file is pslibrary's, regenerated with an added f projector that was set by agreement with VASP."], "structure": {"cell": {"a": 4.18}, "sites": [["Sm", "1a", 0, 0, 0], ["Rh", "3c", 0, 0.5, 0.5], ["C", "1b", 0.5, 0.5, 0.5]], "relaxed_in": "r²SCAN", "starting_structure": "a calculated one from the Materials Project", "slab": {"atoms": 30, "thickness_A": 14.5, "surface_cell": {"a": 5.91, "b": 5.91, "gamma": 60.0}}}, "values": {"mean_surface_energy_J_per_m2": 1.81, "work_function_eV": [4.13, 4.19], "mean_tensile_surface_stress_averaged_over_directions_N_per_m": 2.3, "outer_atoms_move_out_from_slab_middle_A": [{"C": -0.32}, {"Sm": 0.15, "Rh": -0.13}]}, "ground_state": {"method": "r²SCAN", "program": "our DFT code", "energy_above_hull_meV_per_atom": 0, "magnetic_order_without_4f_moments": "none"}, "notes_on_the_results": {"notes": ["Another cut of this face gives 1.74 J/m²."]}, "run_times": {"this_property": ["The learned potential PET-OMat, first guess at the structure, which DFT may not use (5 atoms): 7 s on 4 vCPUs (AMD EPYC).", "The learned potential PET-OMat, screening and relaxations of candidate slabs, 3 runs (at most 112 atoms): from 27 s (1 face) to 96 s (7 faces) on 16 vCPUs, summing to 2.6 min.", "Our DFT code, r²SCAN relaxation in a fixed cell, 5 runs (cell with vacuum): from 21 s (20 atoms, 81 k-points, 5 steps) to 2.2 min (60 atoms, 28 k-points, 6 steps) on 16 vCPUs (AMD EPYC), summing to 5.1 min.", "Our DFT code, r²SCAN single point, 7 runs: from 18 s (10 atoms, 1,540 k-points) to 1.8 min (60 atoms, 60 k-points, cell with vacuum) on 16 vCPUs (AMD EPYC), summing to 5.1 min.", "Our DFT code, r²SCAN single point, 3 runs (5 atoms): from 17 s (2,704 k-points) to 39 s (2,700 k-points) on 4 vCPUs (AMD EPYC), summing to 90 s.", "Together these used 3.5 vCPU-hours.", "These runs were for 5 cuts of its faces together."]}}